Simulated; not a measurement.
{"material": "amorphous In₂₇Zn₂₇Al₂₅Sn₂₁ oxide", "family": "amorphous oxide semiconductors", "design": {"base": "Zn", "second": "Sn", "second_percent": 21, "third": "In", "third_percent": 27, "fourth": "Al", "fourth_percent": 25}, "nominal_atomic_percent": {"Al": 10.12, "In": 10.93, "O": 59.51, "Sn": 8.5, "Zn": 10.93}, "method": "One cell of this glass, which learned potentials quenched from the melt and DFT then relaxed. One cell's values scatter about the glass's. Springs kept the hot anions from pairing. So fast a quench leaves more disorder than a real glass has, and the composition may really crystallise or unmix. VASP then calculated the cells in r²SCAN+rVV10 at one k-point, without spin. A cell counts as relaxed if no force is over 0.15 eV/Å. A learned potential proposes how the ions follow a strain or a field, and directions in which it slides are pinned. That can leave one cell's modulus a fifth too high. The moduli are Voigt's averages, an upper bound. Neighbours are counted within 1.32 times the cation's usual distance to its three nearest anions, and their means are over the cations. The mean bond length averages each kind of bond's median. The formation energy is from the elements' crystals and molecules, whose runs had their own cutoff and k-meshes, with no correction. The electrons' responses are plain r²SCAN's. ε∞ is from our DFT code, by perturbation theory on a 3×3×3 mesh, with the cells as VASP had relaxed them. The ions' part of κ is VASP's, with Born charges from a finite field at one k-point. The spectrum is VASP's, of independent electrons on a 3×3×3 mesh, with the empty bands raised by HSE06's shift. Tauc's line is fitted where α is 30,000 to 200,000 per cm, and no gap is given where it ends well below the cells' lowest transitions. The index is at 633 nm, from our DFT code's ε∞, with that spectrum's dispersion.", "check_against_measurements": {"summary": "Against measurements on dense films and bulk glasses of oxides and oxynitrides, this method's mean error, and its root-mean-square error in a change, were: density 1% low and 5% (45 cases); Young's modulus 18% low and 21% (29 cases); index 1% high and 3% (34 cases); dielectric constant κ 3% low and 37% (76 cases); Tauc gap 13% low and 23% (31 cases, and 1 with no value). Over amorphous materials of all sorts, they were 1% high and 2% for 50 bond lengths, and 1% high and 13% for 53 coordination numbers. No formation energy or thermal conductivity was compared. Those cases had ε∞ from VASP's finite field at one k-point, so the index and κ with our DFT code's ε∞ haven't been compared with measurements.", "properties": {"density": {"bar": "met", "least_change_taken_as_resolved": "12%"}, "Young's modulus": {"bar": "missed, with an error in a change of 21% (23% among films), against a bar of 11% and 64% for predicting no change", "least_change_taken_as_resolved": "26%"}, "refractive index": {"bar": "missed, with an error in a change of 4.1% among films, against a bar of 3.5% and 19% for predicting no change", "least_change_taken_as_resolved": "7%"}, "dielectric constant κ": {"bar": "missed, with an error in a change of 37% (45% among films), against a bar of 15% and 90% for predicting no change", "least_change_taken_as_resolved": "57%"}, "mean bond length": {"bar": "missed, with an error in a change of 2.7% among films, against a bar of 2% and 22% for predicting no change", "least_change_taken_as_resolved": "4%"}, "mean coordination number": {"bar": "missed, with an error in a change of 13% (15% among films), against a bar of 10% and 69% for predicting no change", "least_change_taken_as_resolved": "17%"}}}, "atoms_in_the_cell": {"Al": 9, "In": 11, "O": 59, "Sn": 9, "Zn": 11}, "density_g_per_cm3": 5.642, "youngs_modulus_gpa": 103.631, "mean_coordination": 5.075, "mean_bond_length_angstrom": 2.029, "formation_energy_ev_per_atom": -2.018, "static_dielectric_constant": 13.044, "refractive_index": 2.014, "tauc_gap_ev": 2.552, "bulk_modulus_gpa": 96.15, "shear_modulus_gpa": 39.243, "electronic_dielectric_constant": 3.884, "hse06_gap_between_levels_at_gamma_ev": 2.488, "failures": [], "structure_from_the_learned_potential": {"cubic_cell_side_angstrom": 10.779, "positions_angstrom": {"Al": [[6.262, 7.864, 6.574], [3.967, 10.224, 10.554], [3.718, 9.773, 6.731], [4.672, 8.083, 9.194], [1.158, 1.714, 3.08], [0.936, 1.098, 0.063], [3.263, 4.683, 2.804], [8.865, 0.019, 6.388], [7.11, 2.993, 7.712]], "In": [[6.371, 4.261, 2.208], [6.952, 1.99, 4.622], [1.618, 4.151, 9.597], [1.958, 6.776, 7.724], [8.906, 1.204, 9.166], [2.4, 7.238, 4.024], [3.565, 2.037, 0.916], [2.245, 7.339, 0.842], [3.856, 2.119, 4.209], [0.361, 9.885, 8.152], [1.138, 9.752, 5.165]], "O": [[4.527, 5.524, 1.783], [8.17, 10.226, 7.982], [10.168, 0.947, 7.261], [3.579, 8.233, 7.736], [7.215, 1.825, 2.448], [3.832, 3.326, 9.971], [7.9, 3.886, 3.975], [3.41, 5.429, 4.438], [4.828, 0.37, 0.959], [1.736, 2.374, 8.395], [4.469, 3.189, 2.362], [0.526, 7.968, 8.653], [3.602, 8.072, 2.443], [7.649, 7.826, 5.431], [9.94, 5.063, 0.949], [2.029, 3.322, 3.158], [5.34, 0.718, 4.216], [5.67, 6.332, 5.845], [6.764, 1.679, 9.03], [8.238, 10.773, 4.727], [10.624, 0.174, 9.836], [9.189, 2.129, 0.239], [10.556, 3.435, 6.149], [2.583, 0.558, 10.461], [2.54, 5.916, 10.098], [7.472, 1.58, 6.588], [6.956, 4.691, 0.149], [6.87, 6.148, 3.082], [3.327, 8.627, 10.402], [9.466, 5.711, 5.473], [1.95, 10.606, 6.985], [7.608, 4.452, 6.693], [1.288, 9.014, 3.262], [0.863, 1.052, 4.716], [0.399, 0.671, 1.732], [5.272, 6.896, 10.439], [10.077, 9.386, 6.167], [4.33, 0.636, 7.578], [5.591, 9.496, 6.564], [8.354, 7.57, 0.245], [6.272, 7.511, 8.288], [3.203, 5.074, 7.551], [1.241, 7.414, 5.747], [8.891, 10.152, 2.141], [10.306, 2.675, 2.992], [0.484, 5.212, 8.251], [6.288, 9.029, 2.743], [1.86, 5.794, 2.326], [8.74, 3.314, 8.648], [1.325, 2.841, 0.439], [3.264, 9.335, 5.058], [2.973, 2.632, 6.08], [5.304, 9.764, 9.452], [5.389, 3.571, 4.777], [5.373, 3.488, 7.524], [9.477, 7.771, 3.401], [0.242, 7.876, 0.785], [2.788, 0.91, 2.794], [8.797, 6.081, 8.813]], "Sn": [[7.155, 6.518, 9.888], [7.438, 5.662, 4.961], [9.113, 1.334, 2.021], [7.986, 9.057, 3.699], [3.752, 2.487, 8.078], [9.526, 4.774, 7.396], [1.04, 1.931, 6.524], [6.238, 0.026, 8.009], [4.427, 4.766, 6.058]], "Zn": [[5.409, 7.304, 2.27], [3.298, 9.863, 3.12], [5.945, 0.161, 2.439], [10.026, 7.331, 9.902], [9.447, 6.773, 1.708], [10.063, 7.536, 5.352], [10.682, 9.356, 1.962], [9.79, 3.812, 4.459], [0.591, 4.237, 1.868], [4.342, 5.185, 10.61], [8.767, 4.001, 10.625]]}}, "structure_relaxed_by_dft": {"cubic_cell_side_angstrom": 10.764, "positions_angstrom": {"Al": [[6.247, 7.858, 6.559], [3.958, 10.208, 10.537], [3.712, 9.769, 6.72], [4.654, 8.067, 9.178], [1.155, 1.71, 3.08], [0.933, 1.082, 0.072], [3.259, 4.67, 2.804], [8.851, 0.033, 6.38], [7.097, 2.988, 7.703]], "In": [[6.362, 4.243, 2.189], [6.956, 1.996, 4.613], [1.597, 4.149, 9.608], [1.951, 6.757, 7.711], [8.899, 1.206, 9.153], [2.384, 7.22, 4.009], [3.555, 2.033, 0.931], [2.241, 7.323, 0.837], [3.857, 2.101, 4.213], [0.361, 9.867, 8.143], [1.141, 9.74, 5.156]], "O": [[4.516, 5.506, 1.774], [8.161, 10.203, 7.968], [10.151, 0.958, 7.256], [3.572, 8.22, 7.717], [7.196, 1.84, 2.427], [3.83, 3.314, 9.971], [7.906, 3.883, 3.955], [3.413, 5.423, 4.434], [4.823, 0.367, 0.956], [1.725, 2.384, 8.394], [4.464, 3.181, 2.378], [0.533, 7.954, 8.639], [3.595, 8.053, 2.433], [7.635, 7.824, 5.421], [9.93, 5.06, 0.937], [2.028, 3.313, 3.167], [5.35, 0.713, 4.218], [5.669, 6.318, 5.843], [6.761, 1.675, 9.02], [8.243, 0.008, 4.711], [10.606, 0.169, 9.827], [9.181, 2.128, 0.238], [10.566, 3.448, 6.144], [2.575, 0.553, 10.441], [2.539, 5.908, 10.076], [7.473, 1.574, 6.581], [6.938, 4.69, 0.135], [6.864, 6.134, 3.067], [3.319, 8.611, 10.383], [9.452, 5.709, 5.464], [1.952, 10.602, 6.987], [7.596, 4.433, 6.674], [1.279, 8.993, 3.252], [0.863, 1.053, 4.715], [0.395, 0.661, 1.74], [5.26, 6.886, 10.421], [10.063, 9.386, 6.157], [4.329, 0.645, 7.572], [5.58, 9.49, 6.551], [8.336, 7.567, 0.244], [6.256, 7.503, 8.27], [3.194, 5.063, 7.539], [1.24, 7.402, 5.743], [8.855, 10.135, 2.122], [10.294, 2.67, 2.988], [0.475, 5.208, 8.257], [6.265, 9.011, 2.756], [1.855, 5.775, 2.319], [8.728, 3.31, 8.632], [1.321, 2.824, 0.453], [3.261, 9.347, 5.044], [2.976, 2.63, 6.077], [5.298, 9.747, 9.439], [5.396, 3.565, 4.78], [5.366, 3.488, 7.526], [9.464, 7.758, 3.398], [0.241, 7.856, 0.779], [2.783, 0.909, 2.787], [8.777, 6.095, 8.773]], "Sn": [[7.143, 6.519, 9.864], [7.429, 5.649, 4.948], [9.094, 1.333, 2.017], [7.973, 9.046, 3.693], [3.74, 2.491, 8.078], [9.512, 4.769, 7.383], [1.042, 1.931, 6.525], [6.232, 0.022, 8.0], [4.421, 4.755, 6.052]], "Zn": [[5.396, 7.285, 2.269], [3.297, 9.846, 3.1], [5.949, 0.16, 2.427], [10.021, 7.301, 9.887], [9.424, 6.764, 1.708], [10.039, 7.538, 5.366], [10.657, 9.337, 1.95], [9.799, 3.819, 4.452], [0.588, 4.232, 1.875], [4.348, 5.165, 10.586], [8.753, 3.996, 10.608]]}}, "run_times": ["r²SCAN response to a field in our DFT code, 4 runs (99 to 104 atoms): 26 to 35 s each on one H100."]}